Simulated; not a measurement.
{"formula": "Sc6FeGe2", "space_group": "P-62m", "property": "Bader charges", "method": {"name": "r²SCAN, with Bader's analysis of the density", "program": "our DFT code", "known_error": "In our tests on over 100 crystals, our DFT code's and VASP's mean charges of an element differed by 0.01 e in the median, and by about 0.3 e at most, in perchlorates, where our DFT code's match a calculation with all the electrons."}, "notes": ["Sites are numbered by element in the order of the structure's list, and are given only where an element's atoms differ by 0.05 e or more.", "A Bader charge is not an oxidation state: in a salt it's usually smaller, and in an alloy it also counts how the atoms share the space.", "Our own script averages the atoms' charges, and gives any maximum of the density on a bond between two like atoms of a non-metal or metalloid to those atoms.", "Electrons between the atoms, as in an electride, count as an atom's unless the density has a maximum there.", "The remaining notes are on the crystal's structure and ground state.", "r²SCAN puts the magnetic metals Cr, Fe and Co too low in energy beside many of their compounds, so one that has been made can seem unstable, most of all where that element is among its competing phases.", "r²SCAN can give a metal moments that are too large, or that the real one lacks, and can choose the wrong order."], "structure": {"cell": {"a": 7.29, "c": 3.98}, "sites": [["Sc", "3f", 0.4121, 0, 0], ["Sc", "3g", 0.755, 0, 0.5], ["Fe", "1a", 0, 0, 0], ["Ge", "2d", "1/3", "2/3", 0.5]], "relaxed_in": "r²SCAN", "starting_structure": "a calculated one from the Alexandria database"}, "values": {"mean_charges_e": {"Sc": 1.33, "Fe": -3.26, "Ge": -2.37}, "charges_of_unlike_sites_e": {"Sc1": 1.41, "Sc2": 1.26}, "mean_basin_volumes_Å3": {"Sc": 13.3, "Fe": 35.9, "Ge": 33.7}}, "ground_state": {"method": "r²SCAN", "program": "our DFT code", "energy_above_hull_meV_per_atom": 39, "magnetic_order": "ferrimagnetic"}, "run_times": {"this_property": ["Our DFT code, r²SCAN single point with Bader charges (9 atoms, 637 k-points, spin-polarised): 2.4 min on 4 vCPUs (AMD EPYC)."]}}